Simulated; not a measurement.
{"material": "amorphous SiO₂/largely crystalline HfO₂ with an oxide layer of 50% Mg and 50% Y", "family": "dipole layers between amorphous silica and largely crystalline hafnia", "design": {"dopant": "Mg", "codopant": "Y", "share": 50}, "added_cations_1e14_per_cm2": {"Mg": 3.63, "Y": 3.63}, "method": "Learned potentials made this structure. NEP89 quenched the two films, and PET-MAD relaxed them, and then, with every mass set to 25 u, melted the middle of the stack at 5000 K, held it at 3200 K for 4.5 ps, cooled it to 1400 K in 9 ps and then to 100 K, and relaxed it. r²SCAN at 500 eV (PAW, Γ point, dipole correction) then relaxed it for up to 12 steps, towards 0.12 eV/Å. Atoms tagged 0 stayed where the potentials put them, and those tagged 2 moved as one body. The undoped stacks' and crystalline oxides' values were calculated beforehand in the DFT code, with the same PAW files. A threshold shift is the vacuum step of a blank, which is the same stack with a layer of HfO₂, less this stack's.", "check_against_measurements": "This method missed its check: for six elements, differences between mean shifts were 0.32 V off, where 0.25 was allowed and predicting no change gives 0.44. That supports a large change's direction, and not its size. The other quantities are unchecked. Measured with Y alone, in other stacks: −0.14 V for 0.1 nm of its oxide, and −0.22 V for 0.7 nm (Zheng et al., IEEE Transactions on Electron Devices, 2022).", "limits": "There is no silicon channel, gate metal or fixed charge, and the layer was put at the interface by hand. The potentials have no explicit long-range electrostatics. PET-MAD's energies favour large dipoles more than r²SCAN's do, so it probably exaggerates differences between layers. The slab's free faces can set its gap. The melt's height is fixed by an assumed volume for each oxide, which the added thickness mostly repeats.", "note": "This is one small glass. Its step scatters from glass to glass by 0.6 to 1.2 V, depending on the layer, so only the mean of many is a prediction. A state's shares are as the DFT code divides it among the atoms, and another division would give other shares.", "zero_of_the_shifts": "The blank only adds HfO₂ to HfO₂, which should shift nothing, yet its vacuum step lies 0.26 ± 0.05 V from that of the stack with no layer, for an unknown cause. So the zero of these shifts is unsure by about that much, and those from the blank were mostly more negative than the measured ones.", "threshold_shift_of_all_cells_V": {"mean": -0.422, "standard_error": 0.072, "cells": 128, "mean_from_the_stack_with_no_layer": -0.158}, "r2SCAN": {"vacuum_step_hafnia_less_silica_eV": -2.279, "slab_gap_eV": 3.843, "highest_filled_state_shares": {"Si": 0.04, "O": 0.95, "Hf": 0.0, "Mg": 0.0, "Y": 0.01}, "lowest_empty_state_shares": {"Si": 0.0, "O": 0.4, "Hf": 0.6, "Mg": 0.0, "Y": 0.0}, "threshold_shift_V": 0.586, "largest_force_left_eV_per_angstrom": 0.117, "dopants": {"Mg": {"effective_coordination_number": 4.16, "oxygen_bond_angstrom": 2.021, "share_of_its_oxygens_on_Si": 0.5, "share_of_its_oxygens_on_Hf": 0.71}, "Y": {"effective_coordination_number": 5.68, "oxygen_bond_angstrom": 2.256, "share_of_its_oxygens_on_Si": 0.74, "share_of_its_oxygens_on_Hf": 0.47}}, "Si_O_Si_bridges": 38, "oxygens_on_one_Si": 20, "O_O_bonds": 0}, "structure_from_the_learned_potentials": {"cell_angstrom": [10.5, 10.5, 29.0], "elements": "Si O O O O O Si O O O O O Si Si O Si O O O Si O O O Si O Si Si Si O O Si Si O Si Si Si O O O Si Si O Si O O Si O O O O O Si O Si O O O O Si O Si O Si O O O O O O O O O O O O O O O Hf Hf O O O O O Hf Hf Hf Hf O O O O O O O Hf O Hf Hf O Hf O Hf Hf O O O O O Hf O O O O O O Hf O O O Hf O O Hf Hf O Hf O O Hf O Hf Hf O Hf O O O O O O Hf Hf O O O O Mg Mg O O O O O Y Mg Y Y Y O Mg", "tags": "110111110011111110000100100001110110001000001000001010101010001011100111111222121221212111212211212222212221112112122112121111122212212211122211111111111111111111", "positions_angstrom": [[0.063, 1.403, 11.805], [3.175, 5.647, 13.293], [5.498, 1.942, 7.963], [5.308, 7.599, 12.25], [9.997, 1.985, 10.415], [3.768, 7.46, 10.198], [3.114, 6.021, 9.817], [1.882, 1.672, 15.974], [8.62, 5.064, 6.863], [3.021, 6.167, 8.169], [6.251, 1.477, 16.195], [9.044, 4.593, 11.778], [4.962, 8.375, 10.789], [9.199, 3.772, 13.16], [5.628, 4.997, 12.644], [0.857, 7.322, 10.811], [7.326, 6.542, 11.423], [2.45, 4.68, 5.96], [6.457, 4.384, 8.192], [3.416, 8.642, 6.424], [3.221, 0.674, 7.603], [8.465, 5.74, 9.31], [1.993, 8.897, 7.22], [6.089, 3.212, 7.141], [1.402, 8.181, 12.085], [8.752, 9.887, 7.485], [2.376, 6.126, 6.655], [6.188, 8.374, 7.975], [5.011, 3.895, 6.137], [3.931, 1.621, 10.041], [4.089, 4.599, 12.319], [6.16, 10.486, 15.471], [9.232, 0.253, 6.186], [8.68, 5.912, 10.893], [3.298, 5.621, 14.981], [0.744, 7.982, 7.747], [3.233, 3.182, 7.956], [9.786, 8.64, 7.658], [1.648, 5.932, 10.529], [7.53, 5.58, 7.979], [8.826, 3.444, 6.764], [0.48, 1.343, 7.803], [0.002, 1.269, 6.244], [3.533, 9.895, 5.394], [3.905, 4.898, 10.685], [3.462, 3.5, 6.356], [7.404, 2.807, 6.293], [4.726, 8.61, 7.357], [8.807, 0.345, 8.805], [3.287, 2.171, 5.45], [0.948, 8.007, 9.357], [3.953, 1.818, 8.505], [1.504, 0.888, 11.543], [2.821, 0.724, 5.997], [2.37, 10.331, 13.838], [9.991, 2.781, 5.837], [8.001, 2.736, 13.491], [9.069, 2.975, 8.306], [6.389, 6.416, 12.728], [6.768, 6.92, 7.557], [9.789, 1.638, 8.864], [0.836, 6.633, 6.817], [1.641, 0.236, 15.218], [7.237, 9.408, 7.311], [4.296, 9.638, 11.521], [9.631, 0.236, 12.508], [3.774, 3.122, 12.768], [3.229, 7.18, 5.743], [1.272, 0.677, 5.483], [9.821, 7.023, 11.205], [10.443, 2.626, 12.996], [6.066, 8.557, 9.615], [1.092, 5.43, 19.723], [9.013, 5.37, 19.899], [9.132, 1.978, 19.772], [10.035, 5.311, 23.557], [1.978, 5.317, 23.596], [7.546, 3.569, 21.788], [5.252, 3.61, 19.394], [0.83, 0.061, 23.177], [3.849, 6.854, 17.863], [10.072, 3.56, 21.6], [1.979, 8.81, 23.596], [0.882, 8.843, 19.913], [4.779, 5.323, 23.538], [10.079, 10.361, 19.433], [3.41, 8.815, 22.062], [10.282, 3.798, 19.523], [2.474, 5.274, 18.164], [3.817, 8.843, 20.004], [4.781, 1.822, 23.54], [2.059, 9.541, 16.306], [10.072, 7.063, 21.6], [4.82, 7.067, 21.579], [6.24, 1.718, 19.298], [1.038, 0.938, 18.745], [8.663, 5.318, 22.084], [6.108, 8.69, 19.056], [8.662, 1.818, 22.084], [0.83, 7.063, 23.178], [7.548, 7.07, 21.788], [6.071, 0.071, 23.172], [4.779, 8.82, 23.536], [4.91, 7.055, 19.55], [0.831, 3.562, 23.179], [2.292, 0.063, 21.778], [4.82, 3.566, 21.583], [3.66, 1.781, 19.897], [10.151, 7.688, 14.721], [9.232, 3.82, 17.784], [6.072, 3.57, 23.171], [9.558, 4.658, 14.491], [7.363, 10.37, 14.398], [7.219, 5.32, 23.601], [3.927, 3.484, 17.833], [2.294, 3.566, 21.781], [10.035, 8.819, 23.556], [8.836, 1.089, 14.265], [1.336, 3.483, 18.101], [1.981, 1.812, 23.596], [4.75, 9.954, 14.867], [6.072, 7.07, 23.168], [9.957, 8.823, 17.746], [8.2, 6.82, 17.142], [7.825, 8.654, 17.934], [0.615, 8.138, 16.341], [3.992, 0.194, 17.814], [3.411, 1.815, 22.064], [7.222, 1.822, 23.606], [7.544, 0.072, 21.79], [7.912, 2.069, 17.807], [7.219, 8.822, 23.602], [3.41, 5.318, 22.064], [2.654, 1.737, 18.05], [2.291, 7.066, 21.777], [8.662, 8.821, 22.082], [8.755, 8.575, 19.904], [3.695, 5.22, 19.89], [6.617, 3.688, 17.73], [4.819, 0.068, 21.583], [10.039, 1.812, 23.552], [10.07, 0.059, 21.597], [10.47, 7.223, 19.509], [5.017, 0.035, 19.525], [9.121, 1.943, 16.078], [2.074, 4.98, 15.902], [6.422, 9.297, 16.593], [7.083, 6.714, 14.097], [5.342, 3.367, 16.236], [0.023, 9.076, 13.245], [0.059, 10.39, 14.956], [1.005, 6.701, 17.646], [3.176, 7.296, 15.185], [4.647, 4.927, 15.427], [6.194, 5.49, 19.46], [3.34, 8.401, 13.216], [8.636, 6.431, 15.093], [0.275, 3.494, 16.067], [3.492, 1.163, 12.005], [4.158, 8.725, 16.66], [8.337, 0.123, 18.181], [7.779, 5.248, 18.274]]}, "structure_after_r2SCAN": {"cell_angstrom": [10.5, 10.5, 29.0], "elements": "Si O O O O O Si O O O O O Si Si O Si O O O Si O O O Si O Si Si Si O O Si Si O Si Si Si O O O Si Si O Si O O Si O O O O O Si O Si O O O O Si O Si O Si O O O O O O O O O O O O O O O Hf Hf O O O O O Hf Hf Hf Hf O O O O O O O Hf O Hf Hf O Hf O Hf Hf O O O O O Hf O O O O O O Hf O O O Hf O O Hf Hf O Hf O O Hf O Hf Hf O Hf O O O O O O Hf Hf O O O O Mg Mg O O O O O Y Mg Y Y Y O Mg", "tags": "110111110011111110000100100001110110001000001000001010101010001011100111111222121221212111212211212222212221112112122112121111122212212211122211111111111111111111", "positions_angstrom": [[0.068, 1.242, 11.701], [3.225, 5.511, 13.079], [5.498, 1.942, 7.963], [5.336, 7.541, 12.209], [10.008, 1.995, 10.401], [3.801, 7.334, 10.221], [3.158, 5.908, 9.776], [1.742, 1.365, 15.74], [8.62, 5.064, 6.863], [3.021, 6.167, 8.169], [6.192, 1.1, 15.77], [8.98, 4.431, 11.675], [4.98, 8.3, 10.754], [9.045, 3.52, 13.005], [5.728, 4.927, 12.452], [0.92, 7.196, 10.765], [7.496, 6.616, 11.592], [2.45, 4.68, 5.96], [6.457, 4.384, 8.192], [3.416, 8.642, 6.424], [3.221, 0.674, 7.603], [8.417, 5.756, 9.338], [1.993, 8.897, 7.22], [6.089, 3.212, 7.141], [1.41, 8.087, 12.024], [8.752, 9.887, 7.485], [2.376, 6.126, 6.655], [6.188, 8.374, 7.975], [5.011, 3.895, 6.137], [3.963, 1.626, 10.04], [4.198, 4.467, 12.173], [6.142, 10.079, 15.133], [9.232, 0.253, 6.186], [8.698, 5.839, 10.908], [3.198, 5.37, 14.748], [0.744, 7.982, 7.747], [3.233, 3.182, 7.956], [9.786, 8.64, 7.658], [1.695, 5.809, 10.49], [7.53, 5.58, 7.979], [8.826, 3.444, 6.764], [0.48, 1.343, 7.803], [0.002, 1.269, 6.244], [3.533, 9.895, 5.394], [3.967, 4.736, 10.552], [3.462, 3.5, 6.356], [7.404, 2.807, 6.293], [4.726, 8.61, 7.357], [8.807, 0.345, 8.805], [3.287, 2.171, 5.45], [0.947, 7.934, 9.349], [3.953, 1.818, 8.505], [1.536, 0.848, 11.44], [2.821, 0.724, 5.997], [2.482, 10.279, 13.664], [9.991, 2.781, 5.837], [7.861, 2.442, 13.212], [9.069, 2.975, 8.306], [6.388, 6.375, 12.732], [6.768, 6.92, 7.557], [9.789, 1.638, 8.864], [0.836, 6.633, 6.817], [1.554, -0.05, 14.944], [7.237, 9.408, 7.311], [4.28, 9.557, 11.435], [9.599, 0.014, 12.213], [3.94, 3.017, 12.742], [3.229, 7.18, 5.743], [1.272, 0.677, 5.483], [9.903, 6.884, 11.24], [10.333, 2.387, 12.974], [6.097, 8.505, 9.611], [1.053, 5.033, 19.402], [8.977, 4.951, 19.575], [9.069, 1.602, 19.435], [10.012, 4.894, 23.204], [1.955, 4.899, 23.243], [7.523, 3.151, 21.435], [5.204, 3.182, 19.044], [0.807, -0.356, 22.824], [3.768, 6.477, 17.564], [10.049, 3.143, 21.246], [1.956, 8.393, 23.243], [0.858, 8.373, 19.563], [4.756, 4.905, 23.185], [10.123, 9.912, 19.082], [3.387, 8.398, 21.708], [10.256, 3.382, 19.187], [2.425, 4.877, 17.848], [3.795, 8.442, 19.645], [4.758, 1.405, 23.186], [2.001, 9.258, 16.015], [10.049, 6.645, 21.247], [4.798, 6.65, 21.226], [6.224, 1.292, 18.946], [1.061, 0.589, 18.549], [8.64, 4.901, 21.731], [6.071, 8.276, 18.697], [8.639, 1.401, 21.73], [0.807, 6.646, 22.825], [7.525, 6.653, 21.435], [6.048, -0.347, 22.818], [4.756, 8.402, 23.182], [4.891, 6.638, 19.206], [0.808, 3.145, 22.825], [2.269, -0.355, 21.425], [4.797, 3.148, 21.23], [3.665, 1.402, 19.555], [10.046, 7.329, 14.478], [9.193, 3.424, 17.468], [6.049, 3.152, 22.818], [9.343, 4.366, 14.364], [7.325, 9.959, 14.027], [7.196, 4.903, 23.248], [3.888, 3.086, 17.47], [2.271, 3.148, 21.428], [10.012, 8.401, 23.202], [8.729, 0.783, 13.964], [1.302, 3.093, 17.788], [1.958, 1.394, 23.243], [4.743, 9.453, 14.583], [6.049, 6.653, 22.815], [10.0, 8.406, 17.387], [8.221, 6.428, 16.967], [7.832, 8.3, 17.617], [0.707, 7.693, 15.969], [3.976, -0.165, 17.479], [3.388, 1.398, 21.711], [7.199, 1.404, 23.253], [7.521, -0.346, 21.436], [7.903, 1.679, 17.505], [7.196, 8.404, 23.249], [3.387, 4.9, 21.71], [2.62, 1.366, 17.717], [2.268, 6.648, 21.423], [8.639, 8.404, 21.729], [8.717, 8.185, 19.559], [3.658, 4.795, 19.547], [6.573, 3.278, 17.39], [4.796, -0.349, 21.229], [10.016, 1.395, 23.199], [10.047, -0.359, 21.244], [10.391, 6.78, 19.116], [4.995, -0.367, 19.186], [9.069, 1.566, 15.765], [1.996, 4.579, 15.545], [6.424, 8.968, 16.311], [6.896, 6.595, 14.197], [5.292, 3.09, 15.868], [-0.27, 8.671, 12.953], [0.013, 10.062, 14.575], [0.912, 6.225, 17.288], [2.838, 7.014, 15.034], [4.573, 4.777, 15.265], [6.146, 5.059, 19.137], [3.333, 8.303, 13.102], [8.541, 6.122, 14.972], [0.211, 3.143, 15.741], [3.526, 1.069, 11.967], [4.119, 8.374, 16.441], [8.403, -0.262, 17.822], [7.734, 4.828, 17.977]]}, "run_times": ["melt and quench of 2 cells with the learned potential PET-MAD, 64 runs (162 atoms): 3,751 to 5,517 s each on 4 vCPUs (AMD EPYC).", "r²SCAN relaxation, 128 runs (162 atoms): 134 to 1,151 s each on 16 vCPUs (AMD EPYC, Intel Xeon).", "HSE06 single point, 4 runs (162 atoms): 426 to 586 s each on 16 vCPUs (AMD EPYC)."]}